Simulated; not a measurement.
{"formula": "Mn2TiS4", "space_group": "Cm", "property": "magnetic ground state among collinear orders", "method": {"name": "r²SCAN", "program": "dft", "known_error": "On metals of V to Ni other than oxides and halides in our tests, it told rightly whether a magnet has a net moment or is an antiferromagnet in 82 of 96, made strong magnets' net moments 14% too large on average, and gave moments to 13 of 22 that have no magnetic order. Its competing phases and elements may have used one too. Put on one zero, their energies agreed within 0.13 meV per atom in nine of ten, but about one magnetic run in fifty ended in another state."}, "notes": ["The moments are spins alone, and a site's is that within a sphere whose radius is about 0.4 of its atom's shortest bond.", "A label such as Mn1 counts that element's sites, in the structure's order.", "The polarisation is averaged over about 0.1 eV.", "r²SCAN can give a metal moments that are too large, or that the real one lacks, and can choose the wrong order."], "caution": "Some of these results are doubtful; see the notes after them.", "values": {"magnetic_order": "ferrimagnetic", "kind_of_order_is_decided_in_this_method": true, "net_moment_μB_per_formula_unit": 0.0, "site_moments_μB": {"Mn1": 4.09, "Mn2": -4.09}, "spin_polarisation_at_fermi_level_percent": 96, "whole_band_gap_of_the_insulating_spin_eV": 0.14, "list_of_orders": [{"order": "the ground state's order (spins opposed in all of the Mn1–Mn2 pairs at 3.12 Å, none of the Mn1–Mn1 pairs at 3.54 Å, all of the Mn1–Mn2 pairs at 4.50 Å, all at 4.57 Å, all at 4.72 Å and none of the Mn1–Mn1 pairs at 6.28 Å)", "energy_meV_per_magnetic_atom": -91}, {"order": "spins opposed in all of the Mn1–Mn2 pairs at 3.12 Å, none of the Mn1–Mn1 pairs at 3.54 Å, all of the Mn1–Mn2 pairs at 4.50 Å, none at 4.57 Å, all at 4.72 Å and all of the Mn1–Mn1 pairs at 6.28 Å", "energy_meV_per_magnetic_atom": -77}, {"order": "spins opposed in all of the Mn1–Mn2 pairs at 3.12 Å, all of the Mn1–Mn1 pairs at 3.54 Å, half of the Mn1–Mn2 pairs at 4.50 Å, half at 4.57 Å, none at 4.72 Å and none of the Mn1–Mn1 pairs at 6.28 Å", "energy_meV_per_magnetic_atom": -74}, {"order": "parallel spins (0.5 μB on Ti)", "energy_meV_per_magnetic_atom": 0}]}, "structure": {"cell": {"a": 13.14, "b": 3.52, "c": 6.229, "beta": 117.42}, "sites": [["Mn", "2a", 0, 0, 0], ["Mn", "2a", 0.2598, 0, 0.2814], ["Ti", "2a", 0.5277, 0, 0.5589], ["S", "2a", 0.1451, 0, 0.8146], ["S", "2a", 0.3934, 0, 0.7144], ["S", "2a", 0.6304, 0, 0.3027], ["S", "2a", 0.901, 0, 0.2606]], "relaxed_in": "r²SCAN", "starting_structure": "a calculated one, made by putting other elements into a structure from the Materials Project or the Crystallography Open Database and relaxing it with the learned potential PET-OMat"}, "ground_state": {"method": "r²SCAN", "program": "dft", "energy_above_hull_meV_per_atom": 45}, "notes_on_the_results": {"notes": ["By their coarse meshes of k-points, the list's energies can be several meV off.", "The crystal's relaxation moved far from the starting structure.", "Its opposed Mn moments are equal, as in an antiferromagnet, and it counts as ferrimagnetic only because no symmetry relates their sites. Spins are opposed in all of the Mn1–Mn2 pairs at 3.04 Å and in none of the Mn1–Mn1 pairs at 3.52 Å.", "This is the lowest state found from 26 collinear starts. The list's distances and energies, per Mn, are from rougher runs with fewer k-points, on the structure relaxed from parallel spins. With the two compared states relaxed and with the full k-points, this state lies 103 meV per Mn below parallel spins. The list leaves out further states, from −71 up.", "It is a half-metal, with its gap in the spin of the negative moments.", "The ground state's bands, in r²SCAN, touch or overlap only slightly, and that functional can close a real gap."]}}